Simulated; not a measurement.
{"formula": "Ca3(BO3)2", "space_group": "R-3c", "property": "surface energy and band edges", "of": {"face": "(1 0 -1 1)", "termination": "O, with CaBO at 0.93 Å beneath it as cut"}, "method": {"name": "r²SCAN on a slab, with HSE06 for the band edges that are marked so", "program": "dft", "known_error": "In our tests on ten faces, ionisation energies were on average 0.4 eV off in HSE06 and 0.8 in r²SCAN, and up to 1.1 and 1.7 too low (MgO), and seven faces' affinities 0.3 and 0.4 eV off on average, and up to 0.9 and 1.2; the surface energy is untested."}, "notes": ["The cut isn't flat, but goes round some atoms.", "The cut breaks 29.9 Ca–O (2.34 to 2.72 Å) bonds per nm², for the two new faces together.", "The slab is bare and stoichiometric. A learned potential (PET-OMat) chose its cut and starting positions, from which r²SCAN relaxed it, with its middle held. A reconstruction may have been missed.", "The remaining notes are on the crystal's structure and ground state.", "The gap in r²SCAN is typically 20 to 30% too narrow, by our tests."], "caution": "Some of these results are doubtful; see the notes after them.", "structure": {"cell": {"a": 8.624, "c": 11.773}, "sites": [["Ca", "18e", 0.3586, 0, 0.25], ["B", "12c", 0, 0, 0.1174], ["O", "36f", 0.0129, 0.1663, 0.385]], "relaxed_in": "r²SCAN", "starting_structure": "a measured one from the Crystallography Open Database", "slab": {"atoms": 66, "thickness_A": 18.9, "surface_cell": {"a": 6.34, "b": 6.34, "gamma": 94.3}}}, "values": {"surface_energy_J_per_m2": 1.31, "ionisation_energy_eV": 4.04, "electron_affinity_eV": -1.63, "ionisation_energy_hse06_eV": 4.79, "electron_affinity_hse06_eV": -1.96, "tensile_surface_stress_averaged_over_directions_N_per_m": 0.1, "outer_atoms_move_out_from_slab_middle_A": {"O": -0.95}}, "ground_state": {"method": "r²SCAN", "program": "dft", "energy_above_hull_meV_per_atom": 0, "magnetic_order": "none"}, "notes_on_the_results": {"notes": ["Relaxing moves O atoms by up to 1.7 Å, so the values are of a face that has rearranged, and may no longer end as it was cut.", "The slab's lowest empty level lies 2.3 eV below the crystal's conduction band. It isn't counted as a state of the face, since it is bound by under 0.7 eV, if at all, and so probably spreads into the vacuum.", "The surface stress isn't converged with thickness: a thinner slab gives 0.7 N/m.", "The remaining notes are on the crystal's structure and ground state.", "Learned potentials relaxed some other structures of this formula and put them higher, and DFT didn't calculate them, so one may still be lower."]}, "run_times": {"this_property": ["The learned potential PET-OMat, first guess at the structure, which DFT may not use (22 atoms): 10 s on 4 vCPUs (Intel Xeon).", "The learned potential PET-OMat, screening and relaxations of candidate slabs, 3 runs (at most 128 atoms): from 2.5 min (1 face) to 10 min (12 faces) on 16 vCPUs, summing to 15 min.", "r²SCAN relaxation in a fixed cell, 6 runs (cell with vacuum): from 17 s (66 atoms, 4 k-points, 5 steps) to 38 s (110 atoms, 6 k-points, 5 steps) on 16 vCPUs (AMD EPYC), summing to 2.8 min.", "r²SCAN single point, 7 runs (cell with vacuum): from 16 s (66 atoms, 4 k-points) to 62 s (110 atoms, 12 k-points) on 16 vCPUs (AMD EPYC), summing to 3.2 min.", "r²SCAN single point, 5 runs: from 9 s (22 atoms, 4×4×4 k-mesh) to 29 s (44 atoms, 4 k-points, cell with vacuum) on 4 vCPUs (AMD EPYC), summing to 94 s.", "r²SCAN single point with band energies, 3 runs (cell with vacuum): from 52 s (66 atoms, 16 k-points, bands at 20 k-points) to 1.7 min (110 atoms, 12 k-points, bands at 16 k-points) on 16 vCPUs (AMD EPYC), summing to 3.5 min.", "r²SCAN single point with band energies, 2 runs (22 atoms, bands at 1 k-point): 7 s (3×3×3 k-mesh) and 8 s (32 k-points) on 4 vCPUs (AMD EPYC).", "HSE06 single point with band energies (22 atoms, 3×3×3 k-mesh, bands at 1 k-point): 17 s on 16 vCPUs (AMD EPYC).", "HSE06 single point, 3 runs (4 k-points, cell with vacuum): from 5.2 min (44 atoms) to 21 min (66 atoms) on 16 vCPUs (AMD EPYC), summing to 38 min.", "Together these used 17 vCPU-hours.", "These runs were for 3 cuts of its faces together."]}}